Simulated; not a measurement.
{"step": "a step that breaks H268–H269 and forms N4–H268 and Si209–H269, which the search gave in place of N–H + H′₂ → N–H′ + HH′", "site": "a dangling bond on N, backed by three Ga", "place": "1.0 Å into the GaN from interface 2, the N face, (000-1), of GaN under SiO₂", "stack": "SiO₂ on the polar faces of GaN", "model": "The clean cell has 266 atoms and is 11.5 × 11.5 Å in the plane. It repeats 12 Å of GaN and 13 Å of amorphous SiO₂, with no vacuum. In the plane the GaN has r²SCAN's lattice constant (a = 3.184 Å). The film is one small, fully bonded network of about 2.3 g/cm³, which stands in for the glass. Interface 1 has 12 Ga–O bonds to the film. Interface 2 has seven N–Si and four N–Ga bonds to the film, with four Ga atoms in the film beside it. Both faces' bonding was chosen by counting electrons, to fill every bond and to offset the crystal's polarisation. The cell has one threefold Ga atom and three threefold O atoms. The cell is one of 48 networks that were annealed by switching bonds under a model of springs, with six H atoms on chosen sorts of site. The learned potential PET-MAD relaxed the lowest, and r²SCAN chose among eight for a low energy, a clean gap, a small field in the channel and a usual density. The cell was aged until 47 anneals and pushes with PET-MAD proposed nothing that r²SCAN put 0.01 eV lower. r²SCAN then relaxed its atoms and its period. A real interface has many local structures, and this is only one.", "method": "Plane-wave PAW DFT in our DFT code, with waves that fade out about a cutoff of 510 eV and end at 561, the one k-point (¼, ¼, ¼) and 0.01 eV of Gaussian smearing. A model of springs sketched routes for this step, with its possible partners and the sides from which they meet. PET-MAD and another learned potential followed those, and proposed 2 routes. The meta-GGA r²SCAN took a single point at each one's top, and relaxed the ends of each, with all atoms free in a fixed lattice. It ran a climbing-image nudged elastic band of five inner images on 1 of them. The screened hybrid HSE06 then relaxed that route's ends and band again. The values in the double range-separated hybrid HISS are single points on HSE06's structures. The values in r²SCAN+rVV10 and the GGA RPBE are single points on r²SCAN's structures. The periodic images of each stage's fitted dipole are removed by this study's own model of layered dielectrics. Every functional's start, top and end were solved with a search for lower electronic states. This is one step at one site of one model, and another mechanism can be lower. The energies have no vibrations, tunnelling or temperature.", "known_errors": "Against 10 measured activation energies of H₂'s reaction with dangling bonds and of the H's loss, with zero-point terms, HSE06 was 0.35 eV off on average (16% of their size). That missed our marks, but beat predicting no change between like cases. The others' mean misses were: HISS 0.36 eV (17%), r²SCAN 0.39 eV (18%). At the Si and Ge of a channel, its barriers counted from H₂ in the gas were on average 0.33 eV too low (21%), and its energies to free an H atom 0.48 eV too high (18%). Some of the measured barriers count from H₂ dissolved in the oxide, which could move that first error by 0.1 eV (6%) either way. Those are all in Si, SiGe, SiC or SiO₂, and no other material's, passivant's or step's energy was checked. In 162 cases drawn at random, a wider search from another seed found a top over 0.1 eV lower in r²SCAN for 11, by up to 1.05 eV (65% of its barrier). In 124 cases, VASP's r²SCAN barrier on the same structures differed by 0.01 eV on average (0.9%).", "notes": ["The path was begun for the named step, so a more direct one between these ends can be much lower.", "In HSE06 and r²SCAN the step between the relaxed ends differs from its name, as N4–H267 is parted at both ends, Si209–H269 also forms and H267–H269 is parted at both ends."], "conventions": "The reaction energy is the end's less the start's. Each is this route's own local minimum, with the reactants or the products side by side, and their lowest form can lie well under it. Atoms keep their numbers in the clean stack, but for added ones and the site's own H, which follow those, and z runs across the layers. Each near atom is given in one periodic image, so a bond may cross the cell's edge. An IAO charge is an atom's charge in our DFT code's intrinsic atomic orbitals.", "bonds_in_HSE06": {"broken": ["H268–H269"], "formed": ["N4–H268", "Si209–H269"]}, "barrier_eV": {"HSE06": 0.84, "HISS": 0.9, "r²SCAN": 0.89, "r²SCAN+rVV10": 0.91, "RPBE": 0.93}, "reverse_barrier_eV": {"HSE06": 0.83, "HISS": 0.94, "r²SCAN": 0.75, "r²SCAN+rVV10": 0.75, "RPBE": 0.7}, "reaction_energy_eV": {"HSE06": 0.01, "HISS": -0.04, "r²SCAN": 0.14, "r²SCAN+rVV10": 0.17, "RPBE": 0.23}, "eV over the neutral passivated site alone and H₂ in the gas": {"start": {"HSE06": 1.44, "HISS": 1.46, "r²SCAN": 1.37, "r²SCAN+rVV10": 1.26, "RPBE": 1.76}, "top": {"HSE06": 2.27, "HISS": 2.36, "r²SCAN": 2.27, "r²SCAN+rVV10": 2.17, "RPBE": 2.68}, "end": {"HSE06": 1.44, "HISS": 1.42, "r²SCAN": 1.52, "r²SCAN+rVV10": 1.43, "RPBE": 1.99}}, "agreement_of_the_functionals": {"spread_of_the_barrier": "0.09 eV, or 11% of HSE06's barrier", "all_give_the_reaction_energy_one_sign": false}, "paths": {"HSE06": {"distance_along_it_angstrom": [0.0, 0.71, 1.61, 2.4, 3.3, 4.02, 4.97], "uncorrected_energy_eV": [0.0, 0.1, 0.13, 0.11, 0.34, 0.84, 0.0], "lengths_angstrom": {"N4–H267": [1.61, 1.93, 2.73, 3.19, 3.4, 3.32, 3.25], "N4–H268": [2.45, 2.42, 2.43, 2.32, 1.93, 1.37, 1.02], "Si209–H269": [2.64, 2.69, 2.69, 2.6, 2.25, 1.85, 1.55], "H267–H269": [2.69, 2.5, 2.38, 2.37, 2.27, 2.22, 2.37], "H268–H269": [0.74, 0.74, 0.74, 0.74, 0.76, 0.95, 1.89]}}, "r²SCAN": {"distance_along_it_angstrom": [0.0, 0.72, 1.65, 2.29, 3.0, 3.8, 4.76], "uncorrected_energy_eV": [0.0, 0.1, 0.16, 0.17, 0.37, 0.89, 0.14], "lengths_angstrom": {"N4–H267": [1.58, 1.9, 2.72, 3.1, 3.32, 3.25, 3.21], "N4–H268": [2.44, 2.4, 2.38, 2.25, 1.96, 1.37, 1.02], "Si209–H269": [2.63, 2.71, 2.68, 2.58, 2.3, 1.84, 1.55], "H267–H269": [2.7, 2.53, 2.39, 2.35, 2.27, 2.19, 2.33], "H268–H269": [0.74, 0.74, 0.74, 0.74, 0.75, 0.94, 1.9]}}}, "hydrogen's_vibrations_in_r²SCAN": {"moving_atoms_with_all_others_held": ["H268", "H269"], "harmonic_modes_per_cm": {"start": [397, 432, 532, 615, 780, 4446], "top": ["782i", 889, 943, 1388, 1485, 1903], "end": [954, 1047, 1071, 1103, 1849, 3303]}, "zero_point_energy_to_add_eV": {"barrier": {"H": -0.037, "D": -0.026}, "reverse_barrier": {"H": -0.169, "D": -0.119}, "reaction_energy": {"H": 0.132, "D": 0.093}}}, "rates": {"about": "Estimates as (kT/h) exp(−barrier/kT), with any zero-point term above, and with no entropy or tunnelling. They are for atoms that already lie as at that end, so the supply of a reactant isn't in them. A barrier under 0.15 eV has none, nor has a path with no top between its ends, or an end that is held or that lies over a dip. The isotope ratio is from the harmonic partition functions of the modes above. An error of 0.1 eV is a factor of 18 at 125 °C, and of 6 at 400 °C.", "forward at 125 °C": {"log10_per_second": {"HSE06": 2.8, "HISS": 2.0, "r²SCAN": 2.1, "r²SCAN+rVV10": 1.9, "RPBE": 1.6}, "spread_in_decades": 1.2, "rate_over_that_with_D_for_every_moving_H": 2.3}, "forward at 400 °C": {"log10_per_second": {"HSE06": 7.1, "HISS": 6.7, "r²SCAN": 6.8, "r²SCAN+rVV10": 6.6, "RPBE": 6.5}, "spread_in_decades": 0.6, "rate_over_that_with_D_for_every_moving_H": 2.1}, "reverse at 125 °C": {"log10_per_second": {"HSE06": 4.6, "HISS": 3.2, "r²SCAN": 5.6, "r²SCAN+rVV10": 5.6, "RPBE": 6.2}, "spread_in_decades": 3.0, "rate_over_that_with_D_for_every_moving_H": 4.3}, "reverse at 400 °C": {"log10_per_second": {"HSE06": 8.2, "HISS": 7.4, "r²SCAN": 8.8, "r²SCAN+rVV10": 8.8, "RPBE": 9.2}, "spread_in_decades": 1.8, "rate_over_that_with_D_for_every_moving_H": 2.5}}, "electrons_in_HSE06": {"gap of GaN, eV": 3.21, "start": {"iao_charges": {"H267": 0.36, "H268": -0.06, "H269": 0.08, "N4": -0.92}, "localised orbitals over the valence edge of GaN": [{"eV": 0.18, "spin": "both", "filling": 1.0, "largest_shares": {"N4": 0.44, "H267": 0.07}}]}, "top": {"iao_charges": {"H267": 0.38, "H268": 0.2, "H269": -0.21, "N4": -0.89}, "localised orbitals over the valence edge of GaN": [{"eV": 0.87, "spin": "both", "filling": 1.0, "largest_shares": {"N4": 0.29, "H269": 0.25, "O162": 0.09, "H268": 0.07}}]}, "end": {"iao_charges": {"H267": 0.38, "H268": 0.32, "H269": -0.27, "N4": -0.83}, "localised orbitals over the valence edge of GaN": [{"eV": 0.71, "spin": "both", "filling": 1.0, "largest_shares": {"H269": 0.34, "O162": 0.26, "O170": 0.09, "N5": 0.07}}]}}, "ends_in_HSE06": {"start": [{"atom": "H267", "bonds_angstrom": {"O171": 1.021}}, {"atom": "H268", "bonds_angstrom": {"H269": 0.74}}, {"atom": "H269", "bonds_angstrom": {"H268": 0.74}}, {"atom": "N4", "bonds_angstrom": {"Ga18": 1.866, "Ga20": 1.868, "Ga17": 1.871}, "bond_angles_degrees": [111.7, 112.5, 114.5]}], "end": [{"atom": "H267", "bonds_angstrom": {"O171": 1.011}}, {"atom": "H268", "bonds_angstrom": {"N4": 1.019}}, {"atom": "H269", "bonds_angstrom": {"Si209": 1.555}}, {"atom": "N4", "bonds_angstrom": {"H268": 1.019, "Ga20": 1.899, "Ga17": 1.912, "Ga18": 1.931}, "bond_angles_degrees": [102.2, 103.7, 105.7, 113.3, 114.9, 115.1]}]}, "near_atoms_in_HSE06_angstrom": {"start": {"H269": [-0.81, -0.35, -0.76], "H268": [-0.42, -0.65, -0.21], "Si209": [0.23, 2.01, -0.23], "H175": [-2.12, -0.35, 0.73], "H267": [1.57, -1.1, 0.23], "O170": [1.42, 1.14, -0.84], "N4": [1.01, -1.03, 1.74], "O162": [-1.2, 1.74, -0.83], "Ga18": [-0.3, 0.2, 2.25], "N5": [0.13, 1.99, 1.56], "O213": [0.07, -2.87, -0.54], "N2": [-2.11, -0.28, 1.75], "O171": [2.09, -1.29, -0.63], "Si186": [1.09, -2.15, -1.61], "O244": [0.21, -1.39, -2.69], "O167": [-2.5, -2.25, -0.57], "Si205": [-1.39, -3.26, -0.05], "Ga169": [3.1, 1.12, -0.27], "Ga17": [0.61, -2.81, 2.16], "Ga20": [2.71, -0.54, 2.34], "N33": [-0.35, 0.24, 4.21], "H173": [4.09, -1.83, 0.74], "N7": [4.08, -1.79, 1.76], "Ga49": [0.97, -1.06, 4.82], "N32": [0.56, -2.86, 4.18], "N35": [2.76, -0.53, 4.28]}, "top, those over 0.1 Å from the start": {"H269": [0.0, 0.0, 0.0], "H268": [0.54, -0.49, 0.6], "Si209": [0.26, 1.81, -0.21], "H267": [1.76, -0.22, -1.34], "O170": [1.61, 1.22, -0.97], "Ga18": [-0.32, 0.25, 2.37], "O213": [0.12, -2.62, -0.37], "O171": [2.12, -1.14, -1.36], "Si186": [0.97, -2.21, -1.71], "O244": [-0.14, -1.65, -2.7], "Si205": [-1.33, -3.18, -0.01], "Ga169": [3.23, 1.3, -0.24]}, "end, those over 0.1 Å from the start": {"H269": [-0.14, 0.25, 0.06], "H268": [1.06, -1.02, 0.79], "Si209": [0.21, 1.73, -0.24], "H267": [1.77, -0.21, -1.26], "O170": [1.61, 1.19, -1.02], "O162": [-1.19, 1.97, -1.01], "O213": [0.1, -2.54, -0.33], "O171": [2.11, -1.16, -1.2], "Si186": [0.97, -2.19, -1.67], "O244": [-0.09, -1.6, -2.7], "Si205": [-1.34, -3.15, 0.01], "Ga169": [3.22, 1.32, -0.26]}}, "run_times": ["r²SCAN relaxation in our DFT code (266 atoms): 59 s on 16 vCPUs (AMD EPYC).", "r²SCAN single point with a search for lower states in our DFT code, 4 runs (266 to 268 atoms): 151 to 391 s each on 16 vCPUs (AMD EPYC, Intel Xeon).", "sketches of the reaction's routes from a model of springs: 4 s on 2 vCPUs (AMD EPYC).", "searches for saddles and their ends with a learned potential, and not DFT (268 atoms): 85 s on one shared H100.", "r²SCAN single point in our DFT code, 2 runs (268 atoms): 50 to 129 s each on 16 vCPUs (AMD EPYC, Intel Xeon).", "r²SCAN relaxation of a reaction's end in our DFT code, 4 runs (268 atoms): 101 to 516 s each on 16 vCPUs (AMD EPYC, Intel Xeon).", "search of the reaction's routes with the learned potential PET-MAD (268 atoms): 822 s on 16 vCPUs (Intel Xeon).", "r²SCAN elastic band in our DFT code (268 atoms): 2,750 s on 16 vCPUs (Intel Xeon).", "HSE06 relaxation in our DFT code (266 atoms): 371 s on 16 vCPUs (AMD EPYC).", "HSE06 single point with a search for lower states in our DFT code (266 atoms): 41 s on one H200.", "HSE06 relaxation of a reaction's end in our DFT code, 2 runs (268 atoms): 347 to 566 s each on 16 vCPUs (AMD EPYC 9R45, Intel Xeon 6975P-C).", "HSE06 elastic band in our DFT code (268 atoms): 5,978 s on 32 vCPUs (AMD EPYC 9755).", "HSE06 single point with a search for lower states in our DFT code, 3 runs (268 atoms): 937 to 1,707 s each on 32 vCPUs (AMD EPYC 9755, Intel Xeon).", "HISS single point with a search for lower states in our DFT code, 3 runs (268 atoms): 1,274 to 2,297 s each on 32 vCPUs (AMD EPYC 9755, Intel Xeon).", "HISS single point with a search for lower states in our DFT code (266 atoms): 93 s on one H200.", "RPBE single point with a search for lower states in our DFT code, 4 runs (266 to 268 atoms): 124 to 207 s each on 16 vCPUs (AMD EPYC, Intel Xeon 6975P-C).", "r²SCAN+rVV10 single point with a search for lower states in our DFT code, 4 runs (266 to 268 atoms): 148 to 309 s each on 16 vCPUs (AMD EPYC, Intel Xeon, Intel Xeon 6975P-C).", "r²SCAN displacements of hydrogen in our DFT code, 3 runs (268 atoms): 327 to 559 s each on 16 vCPUs (AMD EPYC, Intel Xeon 6975P-C)."]}